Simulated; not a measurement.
{"title": "HF splitting its H–F bond over HfF₄ and O, with H₂O as the proton's relay, on fluorinated monoclinic HfO₂(-111), with 18.3 F per nm², at site 2", "sort": "a cation's further halogenation", "process": "chemical etching, by neutral molecules or atoms in a vacuum, with no ions, light or solvent", "equation": "*HfF₄ + *O + HF(g) + H₂O(g) → *HfF₄–F + *O–H + H₂O(g)", "notation": "A star marks an atom that is bound to the rest of the solid, a dot a dangling bond, and (g) one molecule or atom in the gas. A cation is written with every halogen that touches it, shared ones included, and without its other anions, so that isn't its valence.", "surface": "fluorinated monoclinic HfO₂(-111), with 18.3 F per nm².", "molecules": ["HF, hydrogen fluoride", "H₂O, water"], "series": [{"series": "A molecule parts over two of the surface's atoms (the etchant: HF; the surface: fluorinated monoclinic HfO₂(-111), with 18.3 F per nm²; the site: 2; the cation's halogens: F₄; the atoms to which its halves are drawn: Hf and O)", "what_changes": "the proton's relay", "here": "H₂O"}, {"series": "A molecule parts over two of the surface's atoms (the etchant: HF; the proton's relay: H₂O; the cation's halogens: F₄; the atoms to which its halves are drawn: a cation and O)", "what_changes": "the surface and its site", "here": "fluorinated monoclinic HfO₂(-111), with 18.3 F per nm²; site 2, Hf and O"}], "method": {"slab": "The slab was cut from the bulk crystal, with 3 trilayers, of which the lowest is held. Some of the top layer's O were each exchanged for two F, at places that were sought with the learned potential PET-MAD and ranked in r²SCAN+rVV10. That layer is an oxyfluoride, with about a quarter of the F below the surface. Its back has the same ending, which is held too. For this record DFT relaxed all but the 48 held atoms of the slab's 132 (Hf₃₆O₄₈F₄₈), in a periodic cell of 11.87 by 12.09 Å at 114° (1.31 nm²) that is 27.5 Å high.", "dft": "Plane-wave PAW DFT, with a cutoff of 570 eV (around which the plane waves fade out), the Γ point alone, Gaussian smearing of 0.01 eV and a dipole correction. Each gas is one molecule in a box, at the same cutoff. Structures were converged on r²SCAN+rVV10's own forces, to 0.03 eV/Å unless a doubt says otherwise, by our optimiser, in which a learned potential only chooses the next point. Each energy is then a single point with a search for lower electronic states, magnetic ones included. The values in HSE06-D3(BJ), rev-vdW-DF2, RPBE and ωB97M-V are such single points on r²SCAN+rVV10's structures, and not those methods' own minima or saddles. RPBE has no dispersion term, so can put a state that dispersion binds, as it does a large adsorbed molecule, far too high.", "search": "Paths were searched with the potential PET-MAD (PET-MAD-S 1.6, learned from r²SCAN without spin), with D3(BJ) added. From 3 choices of reacting atoms it relaxed 179 poses with the bonds half made, tried to climb from 31 of them to saddles, and drove the bonds from 16 other starts, and found 14 paths, repeats included. 5 of the lowest paths were then tried in DFT. The record gives one that runs downhill from the gas if there is one, and otherwise the lowest, preferring those without side reactions. A lower path, or another reaction altogether, may exist. Any barrier between the gas and the path's start wasn't searched for in DFT. Beside those counts, a second search from 40 new starts, with another learned potential, offered DFT no further path. The lowest product was also sought by a second search, from new starts.", "zero_point_terms": "They are harmonic, from the vibrations of 9 atoms at and around the reacting bonds, with all the others held.", "warnings": "The optimiser's points go through the program's interface for dynamics, which can warn of a trajectory's energy whenever the search jumps to an unrelated structure. A real change of electronic state at a given structure shows against its single point, and is then listed as a doubt."}, "known_errors": ["This sort of step hasn't been checked against measurements. Where 17 saddles from the same search were set against experiments, mostly for small molecules on silicon and metals, r²SCAN+rVV10's energy from the gas was off by 0.38 eV on average (70% of their mean size), and too low in 16.", "In a random 44 steps with a whole barrier, a harder search from another seed moved that by a mean 0.04 eV (3%), and lowered no highest saddle by over 0.05 eV, but in two it found only a barrier 0.3 or 0.5 eV (5 or 48%) higher. Of eight with a partial or stray path, it lowered one by 1.05 eV (75% of those barriers' mean). Of 11 with no barrier, it gave a saddle in one. ", "Energies are electronic ones, extrapolated to no smearing, with no zero-point, thermal or entropy terms and no spin–orbit coupling. They hold for this slab and coverage, and the slab's size wasn't varied for this case."], "doubts": ["Some of these results are doubtful; see the notes after them."], "reacting_bonds": {"mechanism_searched": "The molecule's F goes to Hf. Its H goes to O. The proton goes by way of H₂O, which takes it and gives up one of its own.", "site_and_mechanism": "over two bonded atoms", "bonds_to_form": ["Hf103–F133", "O135–H134", "O110–H136"], "bonds_to_break": ["F133–H134", "O135–H136"], "bonds_free_to_break_or_stay": ["Hf103–O110"]}, "outcome": "No saddle was found. The atoms were dragged into the product's bonding, and fell out of it when they were let go. So as far as it was followed, the step needs only the rise to the products apart. The rest of the way to the gas wasn't calculated.", "values": [{"quantity": "rise with no saddle", "definition": "The energy of the products apart less that of the path's start. r²SCAN+rVV10 found no saddle on the way. The other methods didn't test for one. In r²SCAN+rVV10 its surface after the step lies 0.61 eV above the lowest product found, so a better way to the gas may need up to that much less.", "eV": {"r²SCAN+rVV10": 2.47, "HSE06-D3(BJ)": 2.47, "rev-vdW-DF2": 2.41, "RPBE": 2.11, "ωB97M-V": 2.46}, "agreement": "The slab's 4 methods with dispersion span 0.06 eV, or 2% of r²SCAN+rVV10's value.", "zero_point_term_to_add_eV": {"r²SCAN+rVV10": -0.11}}, {"quantity": "reaction energy", "definition": "The energy of the products apart less that of the reactants apart. It's negative where the step releases energy. The surface after was relaxed from this path's end, and may not be in its lowest form.", "eV": {"r²SCAN+rVV10": 0.45, "HSE06-D3(BJ)": 0.62, "rev-vdW-DF2": 0.71, "RPBE": 1.41, "ωB97M-V": 0.61}, "agreement": "The slab's 4 methods with dispersion agree on the sign, and span 0.26 eV, or 58% of r²SCAN+rVV10's value. RPBE, without dispersion, has the same sign as r²SCAN+rVV10.", "zero_point_term_to_add_eV": {"r²SCAN+rVV10": 0.11}}, {"quantity": "reaction energy to the lowest product found", "definition": "The same equation's energy, to the lowest product found, which another step's search on this surface had reached, and DFT relaxed again here. No path to that product was calculated. This case's series take this value. Its route or site: over two bonded atoms. In it O82 is bonded to H136, Hf58 and Hf74; Hf103 is bonded to F133, F124, O110, F115, F95 and F100; F133 is bonded to Hf103; H136 is bonded to O82. The lowest product also has O92–Hf103 and Hf108–F126 parted, which its energy includes. In the lowest product H136 lies 1.9 Å under Hf114, where it may not get directly from the gas.", "eV": {"r²SCAN+rVV10": -0.16, "HSE06-D3(BJ)": -0.08, "rev-vdW-DF2": -0.17, "RPBE": -0.26, "ωB97M-V": -0.07}, "agreement": "The slab's 4 methods with dispersion agree on the sign, and span 0.10 eV, or 62% of r²SCAN+rVV10's value. RPBE, without dispersion, has the same sign as r²SCAN+rVV10."}], "states": {"about": "All of these are r²SCAN+rVV10's, unless a key names another method. An atom's number is its place in the cell, and a bonded neighbour is any atom within about 1.3 times the sum of the covalent radii, which at a saddle can be a mere contact. Energies count from the surface before the step, with any arriving gas far away. Stiff vibrations are the harmonic ones above 1300 cm⁻¹, of the atoms around the reacting bonds alone. A slab's gap and edges are those of the whole thin slab at its k-points, surface states and underside included, so they aren't the material's own. Where a molecule has no bound empty level, its LUMO is a state of its box. The dipole is the whole cell's, and is positive where its positive end is on top.", "in_order": [{"state": "the surface before the step", "is": "a minimum", "lengths_Å": {"Hf103–O110": 1.96}, "bonded_neighbours_Å": {"Hf103": "O110 1.96, O82 1.98, O92 2.22, F124 2.01, F115 2.05, F95 2.14, F100 2.34", "O110": "Hf103 1.96, Hf113 2.01, Hf108 2.14"}, "bader_charges_e": {"Hf103": 2.77, "O110": -1.3}, "gap_eV": {"r²SCAN+rVV10": 5.26, "HSE06-D3(BJ)": 6.45}, "band_edges_from_the_vacuum_eV": {"r²SCAN+rVV10": {"highest_filled": -9.73, "lowest_empty": -4.48}, "HSE06-D3(BJ)": {"highest_filled": -10.62, "lowest_empty": -4.17}}, "dipole_e_Å": 0.02}, {"state": "the first arriving gas", "is": "a molecule of HF", "lengths_Å": {"F133–H134": 0.92}, "stiff_vibrations_per_cm": [4095], "bonded_neighbours_Å": {"F133": "H134 0.92", "H134": "F133 0.92"}, "bader_charges_e": {"F133": -0.72, "H134": 0.72}, "homo_lumo_gap_eV": {"r²SCAN+rVV10": 9.73, "HSE06-D3(BJ)": 10.74}}, {"state": "the second arriving gas", "is": "a molecule of H₂O", "lengths_Å": {"O135–H136": 0.96}, "stiff_vibrations_per_cm": [1643, 3811, 3912], "bonded_neighbours_Å": {"O135": "H136 0.96, H137 0.96", "H136": "O135 0.96"}, "bader_charges_e": {"O135": -1.14, "H136": 0.57}, "homo_lumo_gap_eV": {"r²SCAN+rVV10": 7.22, "HSE06-D3(BJ)": 7.97}}, {"state": "the path's start", "is": "a minimum", "energy_eV": -2.02, "lengths_Å": {"Hf103–F133": 2.03, "O135–H134": 1.05, "O110–H136": 3.09, "F133–H134": 1.38, "O135–H136": 1.0, "Hf103–O110": 1.98}, "stiff_vibrations_per_cm": [1312, 1681, 1709, 2412, 3094, 3571], "bonded_neighbours_Å": {"Hf103": "O110 1.98, O82 2.12, O92 2.28, F133 2.03, F124 2.05, F115 2.07, F95 2.14, F100 2.45", "O110": "Hf103 1.98, Hf113 2.00, Hf108 2.09", "F133": "Hf103 2.03", "H134": "O135 1.05", "O135": "H137 0.98, H136 1.00, H134 1.05", "H136": "O135 1.00"}, "bader_charges_e": {"Hf103": 2.83, "O110": -1.3, "F133": -0.74, "H134": 0.7, "O135": -1.21, "H136": 0.69, "sum over the atoms from the gas": 0.12}, "gap_eV": {"r²SCAN+rVV10": 5.18, "HSE06-D3(BJ)": 6.37}, "dipole_e_Å": 0.28, "other_bonds_since_the_reactants": "Hf106–F125 and Hf108–F126 parted"}, {"state": "the path's end", "is": "no minimum, but the point to which the atoms were dragged", "energy_eV": 0.22, "lengths_Å": {"Hf103–F133": 1.94, "O135–H134": 0.96, "O110–H136": 0.99, "F133–H134": 3.68, "O135–H136": 2.79, "Hf103–O110": 2.16}, "other_bonds_since_the_reactants": "Hf97–F123 formed, and Hf106–F125 and Hf108–F126 parted"}, {"state": "the surface after the step", "is": "a minimum", "lengths_Å": {"Hf103–F133": 1.95, "O110–H136": 1.0, "Hf103–O110": 2.16}, "stiff_vibrations_per_cm": [3226], "bonded_neighbours_Å": {"Hf103": "F133 1.95, F115 2.03, F124 2.05, F95 2.13, F100 2.34, O82 2.13, O110 2.16, O92 2.27", "O110": "H136 1.00, Hf113 2.09, Hf103 2.16, Hf108 2.23", "F133": "Hf103 1.95", "H136": "O110 1.00"}, "bader_charges_e": {"Hf103": 2.83, "O110": -1.34, "F133": -0.69, "H136": 0.68}, "gap_eV": {"r²SCAN+rVV10": 5.12, "HSE06-D3(BJ)": 6.33}, "band_edges_from_the_vacuum_eV": {"r²SCAN+rVV10": {"highest_filled": -10.04, "lowest_empty": -4.91}, "HSE06-D3(BJ)": {"highest_filled": -10.95, "lowest_empty": -4.62}}, "dipole_e_Å": -0.25, "other_bonds_since_the_reactants": "Hf97–F123 formed, and Hf106–F125 and Hf108–F126 parted"}, {"state": "the leaving gas", "is": "a molecule of H₂O", "lengths_Å": {"O135–H134": 0.96}, "stiff_vibrations_per_cm": [1642, 3811, 3915], "bonded_neighbours_Å": {"H134": "O135 0.96", "O135": "H137 0.96, H134 0.96"}, "bader_charges_e": {"H134": 0.57, "O135": -1.14}, "homo_lumo_gap_eV": {"r²SCAN+rVV10": 7.22, "HSE06-D3(BJ)": 7.97}}]}, "structures": {"about": "Positions in Å of the reacting groups and the atoms that hold them, with the vacuum along +z. The minima and saddles are r²SCAN+rVV10's. The slab is periodic in its plane, so two bonded atoms may be printed a cell apart.", "the path's start": "O82 4.43 2.85 12.72; O92 2.38 3.59 13.97; F95 6.40 3.84 13.96; F100 5.60 1.19 14.32; Hf103 4.50 3.32 14.79; Hf108 2.02 5.61 14.55; O110 4.06 5.25 14.80; Hf113 4.88 7.07 14.97; F115 3.36 1.64 15.20; F124 6.07 2.76 15.99; F133 3.83 3.52 16.69; H134 3.60 4.59 17.55; O135 3.34 5.45 18.07; H136 3.93 6.19 17.75; H137 2.43 5.63 17.74", "the surface after the step": "O82 4.44 2.86 12.72; O92 2.45 3.67 13.98; F95 6.41 3.83 14.01; F100 5.60 1.23 14.33; Hf103 4.53 3.26 14.81; Hf108 1.94 5.69 14.59; O110 4.05 5.32 15.22; Hf113 4.98 7.16 14.97; F115 3.37 1.62 15.16; F124 6.10 2.73 16.03; F133 3.80 3.46 16.61; H136 3.90 5.09 16.18"}, "notes_on_the_results": {"doubts": ["The path's start is a minimum at -2.02 eV in r²SCAN+rVV10, in which F133–H134 parted already. No saddle was located for that, and the path covers only the way on from there.", "By the path's start, Hf106–F125 parted too. The equation doesn't show that, and the energies include it.", "Another proposed path, which might be lower, came to nothing in DFT. The path has a hump, at which no saddle was found.", "One of the potential's lowest adsorbed complexes reacted as DFT relaxed it, by this step or another, so there may be a way with no barrier."]}, "run_times": ["search for the step's paths with the learned potential PET-MAD and D3(BJ) (137 atoms): 8,836 s on 16 vCPUs (AMD EPYC).", "starts for a second search with the learned potential PET-MAD and D3(BJ) (137 atoms): 433 s on 8 vCPUs (AMD EPYC).", "searches for saddles and their ends with a learned potential, and not DFT (137 atoms): 64 s on one shared H100.", "r²SCAN+rVV10 relaxation, with the learned potential PET-MAD choosing the steps, 9 runs (132 to 137 atoms): 46 to 229 s each on 16 vCPUs (AMD EPYC, Intel Xeon).", "r²SCAN+rVV10 single point, with a search for lower electronic states, 11 runs (132 to 137 atoms): 107 to 377 s each on 16 vCPUs (AMD EPYC, Intel Xeon).", "r²SCAN+rVV10 relaxation of a molecule in the DFT code, with the learned potential PET-MAD choosing the steps, 3 runs (2 to 3 atoms): 11 to 17 s each on 8 vCPUs (AMD EPYC).", "r²SCAN+rVV10 single point of a molecule in the DFT code, with a search for lower electronic states, 3 runs (2 to 3 atoms): 12 to 17 s each on 8 vCPUs (AMD EPYC).", "r²SCAN+rVV10 search for saddles and their ends in the DFT code, with the learned potential PET-MAD choosing the steps (137 atoms): 6,486 s on 16 vCPUs (AMD EPYC).", "search for the lowest product with the learned potential PET-MAD and D3(BJ), 2 runs (134 to 137 atoms): 534 to 697 s each on 16 vCPUs (AMD EPYC, Intel Xeon).", "first guesses at the step's saddles with the learned potential PET-MAD and D3(BJ) (134 atoms): 309 s on 16 vCPUs (Intel Xeon).", "relaxations with a learned potential, and not DFT (134 atoms): 36 s on one shared H100.", "checks of the proposed structures with the learned potential PET-MAD and D3(BJ) (134 atoms): 35 s on 8 vCPUs (Intel Xeon).", "rev-vdW-DF2 single point, with a search for lower electronic states, 2 runs (132 to 134 atoms): 54 to 100 s each on 16 vCPUs (AMD EPYC).", "RPBE single point, with a search for lower electronic states, 2 runs (132 to 134 atoms): 40 to 66 s each on 16 vCPUs (AMD EPYC).", "HSE06-D3(BJ) single point, with a search for lower electronic states, 2 runs (132 to 134 atoms): 24 s each on one H100.", "ωB97M-V single point, with a search for lower electronic states (134 atoms): 64 s on one H100.", "rev-vdW-DF2 single point of a molecule in the DFT code, with a search for lower electronic states, 3 runs (2 to 3 atoms): 9 to 13 s each on 8 vCPUs (AMD EPYC).", "RPBE single point of a molecule in the DFT code, with a search for lower electronic states, 3 runs (2 to 3 atoms): 6 to 15 s each on 8 vCPUs (AMD EPYC).", "HSE06-D3(BJ) single point of a molecule in the DFT code, with a search for lower electronic states, 3 runs (2 to 3 atoms): 12 to 24 s each on 8 vCPUs (AMD EPYC).", "ωB97M-V single point of a molecule in the DFT code, with a search for lower electronic states, 3 runs (2 to 3 atoms): 30 to 58 s each on 8 vCPUs (AMD EPYC).", "ωB97M-V single point, with a search for lower electronic states (132 atoms): 52 s on one H200.", "rev-vdW-DF2 single points on 2 structures in the DFT code, with a search for lower electronic states (137 atoms): 179 s on 16 vCPUs (Intel Xeon).", "RPBE single points on 2 structures in the DFT code, with a search for lower electronic states (137 atoms): 128 s on 16 vCPUs (AMD EPYC).", "HSE06-D3(BJ) single points on 2 structures in the DFT code, with a search for lower electronic states (137 atoms): 41 s on one H200.", "ωB97M-V single points on 2 structures in the DFT code, with a search for lower electronic states (137 atoms): 109 s on one H200.", "r²SCAN+rVV10 force constants by finite differences in the DFT code, 3 runs (132 to 137 atoms): 420 to 1,553 s each on 16 vCPUs (AMD EPYC, Intel Xeon).", "r²SCAN+rVV10 force constants by finite differences in the DFT code, 3 runs (2 to 3 atoms): 25 to 118 s each on 8 vCPUs (AMD EPYC)."]}